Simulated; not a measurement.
{"formula": "Y3Co2In", "space_group": "P4/mmm", "property": "magnetocrystalline anisotropy and orbital moments", "method": {"name": "r²SCAN with spin–orbit coupling, in the projected form, by second variation, summed by tetrahedra", "program": "dft", "known_error": "On 20 ferromagnetic metals in our tests, given their measured structures and orders, it had the measured easy direction for 16 and the anisotropy constant within a factor of two for 10, but another order can reverse its sign. r²SCAN has no unique form for spins that can tilt. On 60 random magnets with small cells, in the DFT code but with smearing, older PAW data and coarser k-meshes, the spin–orbit part in its multicollinear form, which we trust less, differed from the projected form's by a median of 21%, and had the other sign for 6. In the projected form, second variation came within 10% of self-consistent runs for 56 of the 58 of those that had both."}, "notes": ["The anisotropy is for 0 K, and includes the dipolar energy. We haven't tested the orbital moments against measurements.", "An element's sites are numbered as they come in the structure.", "The remaining notes are on the crystal's structure and ground state.", "r²SCAN puts the magnetic metals Cr, Fe and Co too low in energy beside many of their compounds, so one that has been made can seem unstable, most of all where that element is among its competing phases.", "r²SCAN can give a metal moments that are too large, or that the real one lacks, and can choose the wrong order."], "structure": {"cell": {"a": 3.465, "c": 10.997}, "sites": [["Y", "1a", 0, 0, 0], ["Y", "2g", 0, 0, 0.3025], ["Co", "2h", 0.5, 0.5, 0.1587], ["In", "1d", 0.5, 0.5, 0.5]], "relaxed_in": "r²SCAN", "starting_structure": "a guess, made by putting other elements into a known structure and scaling its cell"}, "values": {"anisotropy_constant_MJ_per_m3": -0.16, "anisotropy_energy_meV_per_magnetic_atom": -0.065, "easy_plane_at_right_angles_to": "c", "direction_is_clear_of_the_k_point_error": true, "spin_magnetisation_T": 0.12, "orbital_moments_μB": {"spins along c": {"Y1": -0.012, "Y2": -0.011, "Co": 0.058, "In": -0.003}, "spins along a": {"Y1": -0.011, "Y2": -0.006, "Co": 0.062, "In": -0.002}}}, "ground_state": {"method": "r²SCAN", "program": "dft", "energy_above_hull_meV_per_atom": 36, "magnetic_order": "ferromagnetic"}, "notes_on_the_results": {"notes": ["Spin–orbit coupling is added to the collinear state by second variation. In r²SCAN the spin moments within atomic spheres are Y1 −0.29, Y2 −0.18, Co 1.53, In 0.04 μB.", "The spins lie in the plane at right angles to c. Along c they cost 0.065 meV per magnetic atom more, so K = −0.158 MJ/m³, to within about 0.009 from the k-points and how they are summed.", "In meV per magnetic atom, the energy along a less that along c is made of −0.060 from spin–orbit coupling in second variation with smearing, −0.003 from removing the smearing and −0.002 from the dipolar fields between the atoms (without a sample's shape). Half the change in each element's spin–orbit energy is Y −0.032, Co −0.005, In −0.023. That splits what two elements cause together equally between them, and would add up to the first part if second order were exact.", "Orbital moments are means over a site's atoms, projected on orthogonalised (Löwdin) atomic orbitals, in second variation, and positive where parallel to the atom's spin.", "The anisotropy field 2|K|/M would be 3.35 T, but no field, magnetic hardness or energy product is given as a value where μ₀M is under 0.2 T.", "The dipolar part is summed over the spin density of the run without spin–orbit coupling. It leaves out each atom's field on itself, taking an atom to be all the points that lie nearest to it.", "In its projected form, r²SCAN sees the spin density only along the direction that is being tested, so a tilt of the spins away from that direction has no exchange field.", "The finest k-mesh has 2,304 points. The directions' energies are summed on it by tetrahedra, which have no smearing but converge more slowly with the k-mesh. The density, the spin and orbital moments and the elements' shares have a Gaussian smearing of 0.1 eV. The PAW data and the cutoff, of 561 eV, are the defaults of the DFT code."]}, "run_times": {"this_property": ["r²SCAN single point (6 atoms, 288 k-points, spin-polarised): 19 s on 4 vCPUs (Intel Xeon).", "NumPy and SciPy, dipolar sum over the spin density: 4 s on 4 vCPUs (Intel Xeon).", "r²SCAN single point with force-theorem magnetic anisotropy, continued from the converged state (6 atoms, 288 k-points, 2,304-point k-mesh for the non-self-consistent bands, spin-polarised): 2.0 min on 4 vCPUs (Intel Xeon).", "Together these used 9.5 vCPU-minutes."]}}